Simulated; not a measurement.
{"formula": "HgGeS", "space_group": "P3m1", "property": "band gap's change with temperature", "method": {"name": "the non-adiabatic theory of Allen, Heine and Cardona, with r²SCAN's electrons and harmonic phonons from displaced atoms in a supercell", "program": "VASP 6.6.1, with our DFT code for the Born charges and the electronic permittivity; UPET 0.3.1 for the learned potentials; phonopy 4.13.0 to test the phonons; and our own scripts for the force constants, the longest polar waves and Fröhlich's estimate", "known_error": "In our tests on tetrahedral group IV, III–V and II–VI semiconductors, 12 slopes near 300 K were typically 12% off measurement, mostly too gentle, and 15 zero-point shifts 40% off (most against the values in Miglio et al., arXiv:2011.12765), mostly too large in size, but other crystals may err far more: in LiH the method missed nearly all of the gap's measured fall from 0 to 300 K."}, "notes": ["Any expansion would have been doubtful here, as the learned potential that gives it has no dispersion, which layers, chains and molecules need.", "The phonons were calculated in one supercell, of 54 atoms and with one wave vector for its electrons, and interpolated to a mesh of 40×40×16, with a correction for longer polar waves.", "With Hg, spin–orbit coupling can change an edge and its shift.", "Each shift, and each change of the cell, is from the static crystal, whose atoms are at rest. A band edge's shift is positive upward in energy. The edges' wave vectors are the ground state's, and a real or warm crystal may order its valleys otherwise. Excitons, spin–orbit coupling and the phonons' anharmonicity are left out.", "The vibrations are calculated without rVV10, in the cell that was relaxed with it.", "In our tests on layered HfS₂ and MoSe₂, the gap's fall from 0 to 300 K at a fixed lattice was a fifth and a half of the measured one (PMC9502516 and PMC8978178), and the expansion made both misses larger.", "The real gap of some compounds of Hg widens with warming. If this is such a crystal, even the slope's sign may be wrong. After our tests, and with our DFT code, this method gave PbTe +0.03 meV/K in all and −0.08 at a fixed lattice, against a measured +0.3 to +0.5 (quoted in arXiv:1809.02643).", "Fröhlich's binding, αħω, is what the field of the polar phonons alone would give a carrier at its band edge, and is only for comparison. Its mass is the square of the mean of √m over directions and over the edge's bands, a polar phonon's energy from the edge.", "A band edge's k is in the reciprocal vectors of the cell that is given.", "The remaining notes are on the crystal's structure and ground state.", "Without spin–orbit coupling, a narrow gap in r²SCAN+rVV10 of a compound of Sb, Te, Hg or Tl can be too wide as well as too narrow."], "caution": "Some of these results are doubtful; see the notes after them.", "values": {"slope_at_300_K_meV_per_K": null, "zero_point_shift_meV": null, "shift_at_300_K_meV": null}, "structure": {"cell": {"a": 3.438, "c": 7.331}, "sites": [["Hg", "1a", 0, 0, 0], ["Ge", "1b", "1/3", "2/3", 0.3986], ["S", "1c", "2/3", "1/3", 0.5833]], "relaxed_in": "r²SCAN+rVV10", "starting_structure": "a calculated one from the Alexandria database"}, "ground_state": {"method": "r²SCAN+rVV10", "program": "our DFT code", "energy_above_hull_meV_per_atom": 83, "band_gap_eV": 0.79, "band_gap_with_spin_orbit_eV": 0.71, "magnetic_order": "none"}, "notes_on_the_results": {"notes": ["No value is given.", "With harmonic phonons, Hg would move by over 0.25 Å along each axis at 300 K, which is too far for this theory. That rests on its softest modes, which depend on the functional and the supercell.", "The run's numbers follow all the same, and may be far off.", "At a fixed lattice, zero-point motion moves the valence edge (at a point near k = (0.05, 0.05, 0)) by +18 meV and the conduction edge (at M) by −4, and so the gap by −22.", "At 300 K these are +125, +89 and −36 meV.", "For comparison, the long-range field of polar phonons alone would bind a hole by 10 meV (α = 0.34, with ⟨√m⟩² = 0.93 electron masses), and an electron by 5 meV (α = 0.16, with ⟨√m⟩² = 0.25 electron masses).", "That is Fröhlich's αħω, with ε∞ = 11.1, ε₀ = 13.3 and a mean polar phonon of 29 meV.", "The phonons' mean energy is 17 meV.", "The atoms' root mean square displacements along one axis at 0 and 300 K are, in pm: S 5.8 and 16.0; Ge 5.1 and 16.0; Hg 5.8 and 25.9.", "The crystal distorts, or has imaginary modes at rest or under a slight strain, in the learned potential PET-OMAD, which relaxes the structure in place of DFT.", "The thermal expansion is left out, since in the learned potential PET-MAD, which relaxes the structure in place of DFT, the crystal's phonons, averaged over its pulls and pushes, have an imaginary mode of 12i cm⁻¹.", "It may be unstable, or turn so under a slight strain, but a potential can also invent such a mode.", "Without the expansion there are no totals.", "At a fixed lattice, the gap changes by −0.063 meV/K near 300 K.", "None of these shifts is settled.", "Halving that mesh moves the shifts at 0 and 300 K by 4 and 50 meV, and the slope by 0.19 meV/K, which is too much to trust them.", "A few long sound waves come out imaginary or next to zero from the interpolation, and the imaginary ones are left out.", "Hg moves so far that anharmonicity, which is left out, probably matters at 300 K.", "In VASP's runs for the vibrations, the gap between the wave vectors of the ground state's edges is 0.84 eV before any shift.", "The modes that slide and bend the layers are therefore rough, and so is the slope, which they feed."]}, "run_times": {"this_property": ["Our DFT code, r²SCAN single point (3 atoms, 243 k-points): 5 s on 4 vCPUs (AMD EPYC).", "Our DFT code, r²SCAN DFPT permittivity and Born charges with their ground state (3 atoms, 243 k-points, 1,944-point k-mesh for the density and further k-points of its own for the field's response): 84 s on 4 vCPUs (AMD EPYC).", "The learned potential PET-OMAD, relaxation (3 atoms): 8 s on 4 vCPUs (AMD EPYC).", "The learned potential PET-MAD, relaxation, and quasi-harmonic phonons in supercells (3-atom unit cell): 72 s on 4 vCPUs (AMD EPYC).", "Our DFT code, r²SCAN+rVV10 single point with band energies, 4 runs (3 atoms, 405 k-points): from 6 s (bands at 1 k-point) to 7 s (bands at 27 k-points) on 4 vCPUs (AMD EPYC), summing to 26 s."]}}